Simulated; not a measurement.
{"formula": "BiCo2GaS6", "space_group": "P2_1/m", "property": "elastic stiffness", "method": {"name": "r²SCAN, from the stresses under strains of about 1% with the atoms relaxed, at 0 K", "program": "dft", "known_error": "In our tests of r²SCAN on semiconductors and insulators without moments, the bulk modulus was typically 6% from the measured one (167 crystals), and the shear modulus 4%, mostly too high (57)."}, "notes": ["The constants are the independent ones, in Voigt's notation, with x along a and y in the plane of a and b.", "The first three moduli are a polycrystal's, as Hill's means of Reuss's and Voigt's bounds, and they give the sound speeds and the Debye temperature. The hydrostatic bulk modulus is a single crystal's, in the limit of zero pressure. The minimum conductivity is Cahill's estimate of what vibrations alone would carry in the same solid fully disordered, at high temperature, and isn't the crystal's.", "An elastically stable crystal can still have unstable vibrations.", "The values leave out spin–orbit coupling.", "The remaining notes are on the crystal's structure and ground state.", "Without spin–orbit coupling, the gap in r²SCAN of a compound of Pb, Bi or Po can be far wider than the real one, as it is in PbTe and Bi₂Te₃."], "values": {"bulk_modulus_GPa": 61.8, "shear_modulus_GPa": 38.1, "young_modulus_GPa": 94.8, "poisson_ratio": 0.24, "elastically_stable": true, "elastic_constants_GPa": {"C11": 99.1, "C12": 29.9, "C13": 26.1, "C22": 174, "C23": 38.1, "C33": 120, "C44": 41.6, "C55": 22.9, "C66": 39.5, "C15": -0.4, "C25": -2.8, "C35": -14.3, "C46": -3.3}, "density_g_per_cm3": 5.24, "hydrostatic_bulk_modulus_GPa": 59.1, "bulk_modulus_bounds_GPa": [59.1, 64.6], "shear_modulus_bounds_GPa": [35.5, 40.7], "universal_anisotropy_index": 0.84, "bulk_over_shear_modulus": 1.62, "young_moduli_along_x_y_z_GPa": [90.2, 157, 99.1], "linear_compressibilities_along_x_y_z_per_TPa": [7.51, 3.16, 6.24], "longitudinal_sound_speed_km_per_s": 4.64, "transverse_sound_speed_km_per_s": 2.7, "mean_sound_speed_km_per_s": 2.99, "debye_temperature_K": 336, "minimum_lattice_thermal_conductivity_W_per_m_K": 0.79}, "structure": {"cell": {"a": 10.392, "b": 3.55, "c": 11.156, "beta": 114.93}, "sites": [["Bi", "2e", 0.0916, 0.25, 0.3599], ["Co", "2e", 0.2511, 0.25, 0.7562], ["Co", "2e", 0.4619, 0.25, 0.3598], ["Ga", "2e", 0.6548, 0.25, 0.9099], ["S", "2e", 0.0622, 0.25, 0.8123], ["S", "2e", 0.2562, 0.25, 0.1592], ["S", "2e", 0.4493, 0.25, 0.7147], ["S", "2e", 0.6269, 0.25, 0.5665], ["S", "2e", 0.6421, 0.25, 0.1064], ["S", "2e", 0.8495, 0.25, 0.3881]], "relaxed_in": "r²SCAN", "starting_structure": "a calculated one from the Open Quantum Materials Database"}, "ground_state": {"method": "r²SCAN", "program": "dft", "energy_above_hull_meV_per_atom": 63, "magnetic_order": "none"}, "run_times": {"this_property": ["r²SCAN relaxation in a fixed cell for the elastic constants, 9 runs (20 atoms, 144 k-points): from 32 s (5 steps) to 3.2 min (6 steps) on 16 vCPUs, summing to 13 min.", "r²SCAN single point for the elastic constants (20 atoms, 144 k-points): 19 s on 16 vCPUs (Intel Xeon).", "Together these used 3.5 vCPU-hours."]}}